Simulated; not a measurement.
{"formula": "Zr3GeC2", "space_group": "P6_3/mmc", "property": "plasma frequency and Fermi velocity", "method": {"name": "r²SCAN", "program": "The DFT code and BoltzTraP2 26.3.1", "known_error": "In our tests on 28 metals, its plasma frequencies missed the measured ones by 13% in the median and were mostly too high, most of all in the magnets Fe and FeSn, at 1.7 and 2.6 times the measured."}, "notes": ["BoltzTraP2 interpolated the bands from 4264 irreducible k-points. The sums over the Fermi surface are at 300 K, without spin–orbit coupling. The plasma frequency is Drude's, unscreened. All electrons are taken to have one mean free path λ, which isn't calculated. Correlations that make electrons heavier are left out."], "structure": {"cell": {"a": 3.356, "c": 18.98}, "sites": [["Zr", "2a", 0, 0, 0], ["Zr", "4f", "1/3", "2/3", 0.1368], ["Ge", "2b", 0, 0, 0.25], ["C", "4f", "1/3", "2/3", 0.5739]], "relaxed_in": "r²SCAN", "starting_structure": "a calculated one from the Alexandria database"}, "values": {"plasma_frequency_eV": 4.58, "rms_fermi_velocity_1e5_m_per_s": 6.95, "resistivity_times_mean_free_path_1e-16_ohm_m2": 17.0, "lowest_plasma_frequency_eV": 4.23, "highest_plasma_frequency_eV": 4.74, "resistivity_times_mean_free_path_along_best_axis_1e-16_ohm_m2": 16.1, "resistivity_times_mean_free_path_along_worst_axis_1e-16_ohm_m2": 19.2}, "ground_state": {"method": "r²SCAN", "program": "dft", "energy_above_hull_meV_per_atom": 0, "magnetic_order": "none"}, "notes_on_the_results": {"notes": ["The plasma frequency is 4.74 eV in the ab plane and 4.23 along c, with a root mean square of 4.58. On their own k-mesh, these sums have 0.26 states per eV and atom at the Fermi level.", "The resistivity times λ is 16.1 × 10⁻¹⁶ Ω m² in the ab plane and 19.2 along c, with a harmonic mean of 17.0."]}, "run_times": {"this_property": ["r²SCAN single point with band energies (12 atoms, 432 k-points, bands at 48 k-points): 20 s on 4 vCPUs (AMD EPYC).", "r²SCAN single point with band energies, 12 runs (12 atoms, 432 k-points): from 7 s (bands at 132 k-points) to 39 s (bands at 1,626 k-points) on 16 vCPUs (AMD EPYC), summing to 4.3 min.", "BoltzTraP2, band interpolation and Boltzmann transport, 5 runs (12 atoms, 7 bands): from 9 s (132 irreducible k-points) to 36 s (1,626 irreducible k-points) on 4 vCPUs (AMD EPYC), summing to 80 s.", "BoltzTraP2, band interpolation and Boltzmann transport (12 atoms, 7 bands, 4,264 irreducible k-points): 2.5 min on 32 vCPUs (AMD EPYC).", "Together these used 2.6 vCPU-hours."]}}